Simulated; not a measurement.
{"formula": "YSiSe3", "space_group": "P2_1/c", "property": "spin–orbit splittings at the band edges", "method": {"name": "r²SCAN with spin–orbit coupling", "program": "dft", "known_error": "In our tests on 11 semiconductors with no atom heavier than tellurium, r²SCAN's split-off energies were typically 5% under the measured ones (in Carrier and Wei, arXiv:cond-mat/0403409), while its gaps are usually too narrow, and its spin splittings have had only one test against measurement (Sakano et al., arXiv:1205.3005)."}, "notes": ["The bands, and so the gap, were made self-consistent with spin–orbit coupling, with no atom moved.", "The crystal has an inversion, which with time reversal keeps every level twofold, so no band's spins are split.", "Coordinates of k are in the reciprocal axes of the conventional cell.", "The remaining notes are on the crystal's structure and ground state.", "The gap in r²SCAN is typically 20 to 30% too narrow, by our tests."], "values": {"r²SCAN_gap_without_the_coupling_eV": 2.22, "r²SCAN_gap_with_the_coupling_eV": 2.21, "valence_top_at": "Γ", "conduction_bottom_at": "near k = (0.42, 0.08, −0.33)", "valence_spin_splitting_meV": 0, "valence_spin_splitting_coefficient_α_eV_Å": 0, "conduction_spin_splitting_meV": 0, "conduction_spin_splitting_coefficient_α_eV_Å": 0}, "structure": {"cell": {"a": 6.759, "b": 7.465, "c": 11.584, "beta": 122.96}, "sites": [["Y", "4e", 0.2043, 0.1239, 0.2512], ["Si", "4e", 0.1421, 0.6029, 0.0637], ["Se", "4e", 0.0806, 0.1747, 0.9275], ["Se", "4e", 0.2777, 0.6933, 0.9328], ["Se", "4e", 0.4171, 0.0267, 0.7646]], "relaxed_in": "r²SCAN", "starting_structure": "a calculated one from the Alexandria database"}, "ground_state": {"method": "r²SCAN", "program": "dft", "energy_above_hull_meV_per_atom": 28, "magnetic_order": "none"}, "notes_on_the_results": {"notes": ["Without the coupling, neither edge is a threefold level that lies clear of the other bands, so no split-off energy is given."]}, "run_times": {"this_property": ["r²SCAN+SOC single point with band energies (20 atoms, 24 k-points, with a search for the band edges over many further k-points): 25 s on 16 vCPUs (AMD EPYC)."]}}